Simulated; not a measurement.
{"formula": "C4H10O2SSn", "space_group": "Pnma", "property": "Bader charges", "method": {"name": "r²SCAN+rVV10, with Bader's analysis of the density", "program": "our DFT code", "known_error": "In our tests on over 100 crystals, our DFT code's and VASP's mean charges of an element differed by 0.01 e in the median, and by about 0.3 e at most, in perchlorates, where our DFT code's match a calculation with all the electrons."}, "notes": ["Sites are numbered by element in the order of the structure's list, and are given only where an element's atoms differ by 0.05 e or more.", "A Bader charge is not an oxidation state: in a salt it's usually smaller, and in an alloy it also counts how the atoms share the space.", "Our own script averages the atoms' charges, and gives any maximum of the density on a bond between two like atoms of a non-metal or metalloid to those atoms.", "The values leave out spin–orbit coupling.", "The remaining notes are on the crystal's structure and ground state.", "The gap in r²SCAN+rVV10 is typically 20 to 30% too narrow, by our tests."], "structure": {"cell": {"a": 9.514, "b": 7.633, "c": 10.673}, "sites": [["Sn", "4c", 0.0906, 0.25, 0.1854], ["H", "4c", 0.2214, 0.25, 0.6091], ["H", "4c", 0.1759, 0.25, 0.9286], ["H", "8d", -0.0141, 0.0836, 0.8353], ["H", "8d", 0.0486, 0.0015, 0.6886], ["H", "8d", 0.1222, 0.1342, 0.4944], ["H", "8d", 0.1312, 0.5645, 0.2944], ["C", "4c", 0.1865, 0.25, 0.5121], ["C", "4c", 0.3087, 0.25, 0.4239], ["C", "8d", 0.0406, 0.5071, 0.2476], ["O", "4c", 0.2892, 0.25, 0.3068], ["O", "4c", 0.4328, 0.25, 0.4681], ["S", "4c", 0.2707, 0.25, 0.022]], "relaxed_in": "r²SCAN+rVV10", "starting_structure": "a measured one from the Crystallography Open Database"}, "values": {"mean_charges_e": {"Sn": 1.87, "H": 0.04, "C": 0.18, "O": -1.28, "S": -0.46}, "charges_of_unlike_sites_e": {"H1": 0.05, "H2": -0.04, "H3": 0.06, "H4": 0.05, "H5": 0.07, "H6": 0.04, "C1": -0.04, "C2": 1.67, "C3": -0.45}, "mean_basin_volumes_Å3": {"Sn": 15.4, "H": 6.9, "C": 10.7, "O": 15.8, "S": 33.2}}, "ground_state": {"method": "r²SCAN+rVV10", "program": "our DFT code", "energy_above_hull_meV_per_atom": 127, "magnetic_order": "none"}, "run_times": {"this_property": ["Our DFT code, r²SCAN+rVV10 single point with Bader charges (72 atoms, 54 k-points): 43 s on 16 vCPUs (AMD EPYC)."]}}